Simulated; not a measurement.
{"formula": "NaYI4", "space_group": "P2/m", "property": "effective masses", "method": {"name": "r²SCAN+rVV10 without spin–orbit coupling or phonons, as the bare bands' conductivity masses, averaged over each edge's carriers at 300 K", "program": "The DFT code and BoltzTraP2 26.3.1", "known_error": "In our tests against HSE06 with spin–orbit coupling, r²SCAN's mean masses were 8% off for the electrons of 12 semiconductors and 13% off for the holes of nine, which were mostly too light."}, "notes": ["The layers lie in the bc plane.", "A carrier's mass is the harmonic mean over directions.", "The distance to the next band is the least at one k-point, among the states within 0.1 eV of the edge.", "Spin–orbit coupling on its heavy atoms can change the masses markedly.", "The remaining notes are on the crystal's structure and ground state.", "The gap of a halide in r²SCAN+rVV10 is typically 25 to 35% too narrow, by our tests.", "With spin–orbit coupling a gap in r²SCAN+rVV10 is usually too narrow, so it needn't be nearer the real one than the gap without."], "caution": "The crystal's structure or ground state is in some doubt; see the notes after the results.", "values": {"electron_mass_mₑ": 1.0, "electron_masses_by_direction_mₑ": {"along b": 0.35, "at 10° from the normal to the bc plane": 20, "at 10° from c": 45}, "electron_mass_within_layers_mₑ": 0.69, "electron_density_of_states_mass_mₑ": 3.4, "effective_density_of_conduction_states_at_300_K_per_cm3": 1.6e+20, "conduction_bottom_at": "Γ", "distance_to_the_next_conduction_band_eV": 1.12, "hole_mass_mₑ": 1.4, "hole_masses_by_direction_mₑ": {"along b": 0.79, "along a": 1.4, "along c": 7.8}, "hole_mass_within_layers_mₑ": 1.4, "hole_density_of_states_mass_mₑ": 2.8, "effective_density_of_valence_states_at_300_K_per_cm3": 1.2e+20, "valence_top_at": "Γ", "distance_to_the_next_valence_band_eV": 0.0}, "structure": {"cell": {"a": 6.921, "b": 4.395, "c": 7.709, "beta": 90.09}, "sites": [["Na", "1a", 0, 0, 0], ["Y", "1f", 0, 0.5, 0.5], ["I", "2m", 0.2556, 0, 0.6567], ["I", "2n", 0.2515, 0.5, 0.1848]], "relaxed_in": "r²SCAN+rVV10", "starting_structure": "a calculated one from the Alexandria database"}, "ground_state": {"method": "r²SCAN+rVV10", "program": "dft", "energy_above_hull_meV_per_atom": 15, "magnetic_order": "none"}, "notes_on_the_results": {"notes": ["The remaining notes are on the crystal's structure and ground state.", "Learned potentials relaxed some other structures of this formula and put them higher, and DFT didn't calculate them, so one may still be lower."]}, "run_times": {"this_property": ["r²SCAN+rVV10 single point with band energies (6 atoms, 48 k-points, bands at 70 k-points): 30 s on 4 vCPUs (Intel Xeon).", "r²SCAN+rVV10 single point with band energies, 5 runs (6 atoms, 48 k-points): from 4 s (bands at 112 k-points) to 19 s (bands at 320 k-points) on 16 vCPUs, summing to 49 s.", "BoltzTraP2, band interpolation and Boltzmann transport (6 atoms, 6 bands, 639 irreducible k-points): 33 s on 4 vCPUs (AMD EPYC).", "Together these used 17 vCPU-minutes."]}}